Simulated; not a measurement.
{"formula": "Gd2Cl5", "space_group": "P2_1/m", "property": "magnetic ordering temperature, exchange couplings and magnons", "method": {"name": "r²SCAN+rVV10 fit to collinear orders' energies, with a classical Monte Carlo", "program": "The DFT code and UppASD 6.0.2", "known_error": "Our tests had too few crystals with such spins to give its error."}, "notes": ["These values belong to the calculated collinear order, which may well not be the real one, and another order would have others.", "The couplings are from the energies of collinear orders, with the relaxed crystal held. 23 runs were made, in cells of up to 28 atoms. The k-meshes have 28 to 60 points.", "The Curie–Weiss temperature is much rougher than an ordering temperature, and can have the wrong sign where couplings compete.", "A coupling's neighbours are the number of such pairs that an atom of its first site has, on average.", "The model leaves out the spins' dipolar energy, which matters where they order at a few kelvin.", "An element's sites are numbered as they come in the structure.", "The remaining notes are on the crystal's structure and ground state.", "r²SCAN+rVV10 can choose the wrong magnetic order, or give one to a crystal that really has none."], "caution": "Some of these results are doubtful; see the notes after them.", "structure": {"cell": {"a": 7.209, "b": 3.895, "c": 12.314, "beta": 88.71}, "sites": [["Gd", "2e", 0.0744, 0.25, 0.1617], ["Gd", "2e", 0.5749, 0.25, 0.6597], ["Cl", "2e", 0.1459, 0.25, 0.9299], ["Cl", "2e", 0.3116, 0.25, 0.4883], ["Cl", "2e", 0.6677, 0.25, 0.2716], ["Cl", "2e", 0.6539, 0.25, 0.8801], ["Cl", "2e", 0.9554, 0.25, 0.6779]], "relaxed_in": "r²SCAN+rVV10", "starting_structure": "a calculated one, made by putting other elements into a structure from the Materials Project or the Crystallography Open Database and relaxing it with the learned potential PET-OMat"}, "values": {"curie_temperature_K": 49, "mean_field_temperature_K": 232, "curie_weiss_temperature_K": 232, "model_keeps_the_order": true, "magnon_bandwidth_meV": 30, "mean_spins_with_what_they_induce_μB": {"Gd1": 7.0, "Gd2": 8.0}, "chief_couplings": [{"pair": "Gd2–Gd2", "distance_Å": 3.9, "neighbours": 2, "J_meV": 3.9}, {"pair": "Gd1–Gd2", "distance_Å": 3.91, "neighbours": 2, "J_meV": 26.7}, {"pair": "Gd1–Gd2", "distance_Å": 5.48, "neighbours": 2, "J_meV": 1.3}]}, "ground_state": {"method": "r²SCAN+rVV10", "program": "dft", "energy_above_hull_meV_per_atom": 0, "magnetic_order": "ferromagnetic", "kind_of_order_is_decided_in_this_method": false}, "notes_on_the_results": {"notes": ["They are fitted to E = −Σ J e·e over pairs of unit vectors, so a positive J favours parallel spins. There are 7 couplings, out to 7.0 Å, which take in those of longer bonds. Of the couplings, 4 are too small to tell from none, and taken as none. The fit has no separate term for one bond within that reach, at 6.75 Å, so its coupling is either missing or taken in by others. The model lacks a coupling between spins two steps apart along a row of neighbours, at 7.8 Å, which no order in a merely doubled cell can show. The fit misses the energies by 1.6 meV per spin, where those energies span 58 meV per spin. So large a misfit could hide weak couplings that matter, so the results are rough.", "All of one atom's couplings add up to: Gd1 +55.9, Gd2 +63.8 meV.", "In the model this order is stable against every small turn, so no spiral, canting or other order lies lower. But the coupling that the model lacks, two steps along a row, can turn such an order into a spiral, and usually lowers the ordering temperature. So a spiral isn't ruled out for the crystal.", "In one direction its order has next to no stiffness, since its layers or chains are hardly coupled or since couplings cancel, and a lone layer or chain of such spins never quite orders. So the Monte Carlo's figure is only an estimate: the temperature at which the order spreads across the finite sample that was simulated, or across one of its layers. Whether and where the real crystal orders would depend on its anisotropy and on quantum fluctuations, which are left out.", "The magnons are from linear spin-wave theory without anisotropy, and some spins twist almost freely, at least in one direction, so no stiffness is given for the long waves.", "With the same couplings, quantum spins that all had one S would have mean-field and Curie–Weiss temperatures (S + 1)/S times as large as these classical ones. But the model's moments differ in size, and if the real spins do too, no such factor holds.", "The remaining notes are on the crystal's structure and ground state.", "The crystal's strongest bonds, judged by their lengths, formed layers before its relaxation, and now form a three-dimensional network.", "The magnetic order is undecided, since the lowest states are too close to rank with confidence.", "At its size, the gap in r²SCAN+rVV10 is typically 20 to 40% too narrow, by our tests, and can be under half the real one."]}, "run_times": {"this_property": ["r²SCAN+rVV10 single point, 23 runs (spin-polarised): from 10 s (28 atoms, 28 k-points) to 75 s (28 atoms, 36 k-points) on 16 vCPUs, summing to 9.5 min.", "UppASD, classical Heisenberg Monte Carlo temperature scan with the model's ground state and spin waves (4 spins and 10 couplings per cell, supercells of some thousands of spins): 28 s on 16 vCPUs (AMD EPYC).", "Together these used 2.7 vCPU-hours."]}}